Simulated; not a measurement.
{"formula": "C", "space_group": "Fd-3m", "property": "the electronic permittivity and Born charges in a chosen functional, on the same structure", "method": {"name": "the electrons' response, starting from the crystal as relaxed in r²SCAN", "program": "our DFT code", "settings": {"functional": "pbesol"}, "run_in": "PBEsol", "as_run": ["Our DFT code calculated the response to a field by perturbation theory in PBEsol, on the structure from r²SCAN."], "by_quantity": ["birefringence: PBEsol, on the structure from r²SCAN, of the electrons alone, at long wavelengths; in size", "electronic permittivity: PBEsol, on the structure from r²SCAN", "refractive index: PBEsol, on the structure from r²SCAN, of the electrons alone, at long wavelengths"], "in_general": "Perturbation theory in the chosen functional, with no U, gives the electrons' response to a uniform field, with local fields and exchange and correlation. The structure and magnetic order stay the ground state's, so a difference between functionals is the electrons' alone. Against about 20 crystals' measurements, the mean permittivity in PBEsol was typically 10% high, in r²SCAN 4% high and in HSE06 2% off, more at narrow gaps. Our DFT code, or in a repeat VASP, gives the permittivity and the Born charges, and our own scripts impose the crystal's symmetry and the charges' sum rule, and take square roots for the indices."}, "notes": ["Our DFT code calculated the response to a field by perturbation theory in PBEsol, on the structure from r²SCAN.", "The Born charges are zero by symmetry."], "values": {"electronic_permittivity_in_PBEsol": 5.88, "refractive_index_in_PBEsol": 2.424, "birefringence_in_PBEsol": 0}, "structure": {"origin_choice": 2, "cell": {"a": 3.56}, "sites": [["C", "8a", 0.125, 0.125, 0.125]], "relaxed_in": "r²SCAN", "starting_structure": "a measured one from the Crystallography Open Database"}, "notes_on_the_results": {"notes": ["Electronic permittivity ε∞, with the ions held: 5.88. Well below the gap and above the vibrations, the mean gives a refractive index of 2.424."]}, "run_times": {"this_calculation": ["Our DFT code, PBEsol single point (2 atoms, 9×9×9 k-mesh): 1 s on 4 vCPUs (Intel Xeon).", "Our DFT code, PBEsol DFPT permittivity and Born charges with their ground state (2 atoms, 9×9×9 k-mesh, 10×10×10 k-mesh for the field's response in a reduced basis): 8 s on 4 vCPUs (Intel Xeon).", "Together these used 32 vCPU-seconds."]}}